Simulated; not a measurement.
{"formula": "La6Ni4RuAl3Sn", "space_group": "P-6m2", "property": "plasma frequency and Fermi velocity", "method": {"name": "r²SCAN", "program": "The DFT code and BoltzTraP2 26.3.1", "known_error": "In our tests on 28 metals, its plasma frequencies missed the measured ones by 13% in the median and were mostly too high, most of all in the magnets Fe and FeSn, at 1.7 and 2.6 times the measured."}, "notes": ["BoltzTraP2 interpolated the bands from 384 irreducible k-points. The sums over the Fermi surface are at 300 K, without spin–orbit coupling. The plasma frequency is Drude's, unscreened. All electrons are taken to have one mean free path λ, which isn't calculated. Correlations that make electrons heavier are left out."], "structure": {"cell": {"a": 9.596, "c": 4.275}, "sites": [["La", "3j", 0.8268, 0.1732, 0], ["La", "3k", 0.4591, 0.5409, 0.5], ["Ni", "1a", 0, 0, 0], ["Ni", "3j", 0.1759, 0.8241, 0], ["Ru", "1c", "1/3", "2/3", 0], ["Al", "3k", 0.0947, 0.9053, 0.5], ["Sn", "1f", "2/3", "1/3", 0.5]], "relaxed_in": "r²SCAN", "starting_structure": "a calculated one from the Materials Project"}, "values": {"plasma_frequency_eV": 2.15, "rms_fermi_velocity_1e5_m_per_s": 2.13, "resistivity_times_mean_free_path_1e-16_ohm_m2": 25.3, "lowest_plasma_frequency_eV": 1.66, "highest_plasma_frequency_eV": 2.89, "resistivity_times_mean_free_path_along_best_axis_1e-16_ohm_m2": 14.3, "resistivity_times_mean_free_path_along_worst_axis_1e-16_ohm_m2": 41.1}, "ground_state": {"method": "r²SCAN", "program": "dft", "energy_above_hull_meV_per_atom": 36, "magnetic_order": "none"}, "notes_on_the_results": {"notes": ["The plasma frequency is 1.66 eV in the ab plane and 2.89 along c, with a root mean square of 2.15. On their own k-mesh, these sums have 0.89 states per eV and atom at the Fermi level.", "The resistivity times λ is 41.1 × 10⁻¹⁶ Ω m² in the ab plane and 14.3 along c, with a harmonic mean of 25.3."]}, "run_times": {"this_property": ["r²SCAN single point with band energies, 7 runs (15 atoms, 144 k-points): from 15 s (bands at 30 k-points) to 62 s (bands at 320 k-points) on 16 vCPUs (AMD EPYC), summing to 5.2 min.", "BoltzTraP2, band interpolation and Boltzmann transport, 4 runs (15 atoms): from 3 s (9 bands, 30 irreducible k-points) to 5 s (10 bands, 384 irreducible k-points) on 4 vCPUs (AMD EPYC), summing to 15 s.", "Together these used 84 vCPU-minutes."]}}